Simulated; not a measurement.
{"formula": "CH4AgClN2S", "space_group": "Pbca", "property": "orbital make-up of the electronic states", "method": {"name": "r²SCAN+rVV10, with Löwdin's projections of the states", "program": "our DFT code", "known_error": "In our tests on 61 crystals, our DFT code and VASP agreed within 0.05 eV on a centre and 1 point on a share nine times in ten, but another choice of orbitals often changes a share by 10 to 60% of itself, and typically moves a centre by 0.1 eV, or by 0.3 for an early metal's d and 0.7 for a metal's p."}, "notes": ["Our DFT code projects the states on free atoms' orbitals, made orthogonal by Löwdin's method, and our own script averages over energy, so counts and shares are approximate.", "A shell's centre is the mean energy of the middle 80% of its filled states, over all its element's atoms, and its marks are the means around their 10% and 90% points. Its count includes its share of the bonds, so a formally empty shell has one too.", "Energies are from the valence-band top, and states are counted down to −12 eV. A shell may have gaps between its marks, so its centre is a mean and needn't be a level. Weight in a distant band can pull a mark far out, and the centre too.", "The shares of the highest filled and the lowest empty state are means over any states that are degenerate with them. Those within 0.3 eV can differ, since a flatter band nearby can outweigh that state.", "The rest of the states lies in shells that aren't named, such as most elements' outer s, or in no orbital, as between the atoms. At the lowest empty state it is so large that the named shells are a poor description. Most metals' empty p shells aren't projected on, so their neighbours' counts and shares take in part of that weight.", "The remaining notes are on the crystal's structure and ground state.", "r²SCAN+rVV10 puts Cu's and Ag's filled d levels too high, so such a compound's gap is typically 0.6 to 1.1 eV too narrow, and can close."], "caution": "Some of these results are doubtful; see the notes after them.", "values": {"filled_shells": {"Ag 4d": {"electrons_per_atom": 9.9, "centre_eV": -2.66, "lower_mark_eV": -3.9, "upper_mark_eV": -1.0}, "C 2p": {"electrons_per_atom": 1.9, "centre_eV": -6.89, "lower_mark_eV": -10.0, "upper_mark_eV": -5.0}, "N 2p": {"electrons_per_atom": 4.0, "centre_eV": -6.69, "lower_mark_eV": -10.7, "upper_mark_eV": -2.0}, "H 1s": {"electrons_per_atom": 0.5, "centre_eV": -8.79, "lower_mark_eV": -11.4, "upper_mark_eV": -5.8}, "S 3p": {"electrons_per_atom": 4.4, "centre_eV": -3.15, "lower_mark_eV": -6.2, "upper_mark_eV": -0.4}, "Cl 3p": {"electrons_per_atom": 5.7, "centre_eV": -2.26, "lower_mark_eV": -3.6, "upper_mark_eV": -1.0}}, "shares_within_0.3_eV_of_the_valence_band_top_percent": {"S 3p": 47, "Ag 4d": 35, "Cl 3p": 9, "N 2p": 5, "C 2p": 1, "the rest": 3}, "shares_within_0.3_eV_of_the_conduction_band_bottom_percent": {"C 2p": 33, "N 2p": 23, "S 3p": 3, "H 1s": 3, "Cl 3p": 2, "Ag 4d": 1, "the rest": 36}, "shares_of_the_highest_filled_state_percent": {"S 3p": 48, "Ag 4d": 35, "Cl 3p": 7, "N 2p": 5, "C 2p": 1, "the rest": 2}, "shares_of_the_lowest_empty_state_percent": {"H 1s": 9, "Cl 3p": 3, "S 3p": 2, "C 2p": 2, "N 2p": 2, "Ag 4d": 1, "the rest": 81}}, "structure": {"cell": {"a": 6.839, "b": 16.751, "c": 8.497}, "sites": [["Ag", "8c", 0.157, 0.2092, 0.1728], ["C", "8c", 0.1635, 0.6162, 0.8341], ["N", "8c", 0.1521, 0.5983, 0.6821], ["N", "8c", 0.15, 0.5582, 0.9386], ["H", "8c", 0.1027, 0.5432, 0.6495], ["H", "8c", 0.1494, 0.5007, 0.9011], ["H", "8c", 0.1471, 0.642, 0.6007], ["H", "8c", 0.1571, 0.57, 0.0558], ["S", "8c", 0.1941, 0.7141, 0.8953], ["Cl", "8c", 0.0514, 0.581, 0.3124]], "relaxed_in": "r²SCAN+rVV10", "starting_structure": "a measured one from the Crystallography Open Database"}, "ground_state": {"method": "r²SCAN+rVV10", "program": "our DFT code", "energy_above_hull_meV_per_atom": 77, "magnetic_order": "none"}, "notes_on_the_results": {"notes": ["What a shell has below the lowest energy that is counted, as in the 2s bands of N, O and F, is left out, so its count can be short. That limit may run through a band here, so the marks and centres of N 2p and H 1s may depend on it."]}, "run_times": {"this_property": ["Our DFT code, r²SCAN+rVV10 single point with density of states (80 atoms, 36 k-points, 224-point k-mesh for the density of states): 6.0 min on 16 vCPUs (Intel Xeon)."]}}